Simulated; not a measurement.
{"material": "CoSn₃ with Zn on 10 of 24 Sn sites", "family": "alloyed compounds of solder joints and wire bonds", "design": {"compound": "CoSn3", "pad_additive": "none", "pad_percent": 10, "solder_additive": "Zn", "solder_percent": 40}, "formula": "Co4Sn7Zn5", "started_from": "a structure of the plain compound from a list of calculated crystals, which a learned potential may have relaxed", "space_group_of_that_start": "I4_1/acd", "method": "r²SCAN, at 0 K, with the cell and atoms relaxed and without spin–orbit coupling", "check_against_measurements": {"summary": "For plain compounds the change of volume passed its check against diffraction, where differences between two missed by 1.6 percentage points (root mean square, 106 crystals), or 2.1 for those of Fe and Co (19). So did an additive's effect on it in alloys without Fe or Co, missing by 0.8 in 10 series. The heat was compared with calorimetry on 52 crystals, and on 11 additions, whose effects it missed by 3.7 kJ for each mole of atoms, against a bar of 2.5, and the energy above rivals is unchecked.", "properties": {"change of volume": {"bar": "missed, with an error in an additive's effect of 1.01 percentage points in alloys with Fe or Co, the only ones that missed, against a bar of 1 and 1.7 for predicting no change", "least_change_taken_as_resolved": "2.2 percentage points"}, "heat of reaction": {"bar": "missed, with an error in a change of 11 kJ for each mole of atoms, against a bar of 8 and 27 for predicting no change", "least_change_taken_as_resolved": "11.1 kJ/mol of atoms"}}}, "warnings": "The compound is in the lowest of the ordered structures that were tried, which isn't always the one that is known, and it may form only when hot or under pressure. Most measured compounds of Cu, Ni, Fe and Co give out more heat than is calculated, so a positive heat needn't mean that one doesn't form. The rivals are the elements and a list of binary compounds, calculated in the same way, with no solid solutions or ternary compounds. Phonons aren't tested.", "volume_change_on_forming_from_the_solid_elements_percent": -0.61, "heat_of_formation_kJ_per_mole_of_atoms": 0.48, "energy_above_its_rivals_kJ_per_mole_of_atoms": 3.42, "rivals_lowest_mixture_by_shares_of_the_atoms": {"Sn": 0.244, "Co2Zn11": 0.369, "CoSn": 0.386}, "largest_move_of_an_atom_on_relaxing_angstrom": 0.73, "largest_strain_of_the_cells_shape_percent": 3.0, "passes_the_test_of_stability": false, "test_of_stability": "On relaxing, no atom moves by over 0.6 Å and the cell's shape strains by at most 12%. The crystal also lies at most 5 kJ for each mole of atoms above its rivals, or, if the compound without additives already lies above its own rivals, at most 5 kJ more than that.", "volume_cubic_angstrom_per_atom": 19.108, "density_g_per_cm3": 7.569, "structure_before_relaxing": {"cell_angstrom": [[4.2922, -4.2922, 0.0], [4.2922, 4.2922, 0.0], [-4.2922, 0.0, 16.4231]], "symbols": ["Co", "Co", "Co", "Co", "Co", "Co", "Co", "Co", "Sn", "Sn", "Zn", "Zn", "Zn", "Zn", "Zn", "Zn", "Sn", "Sn", "Sn", "Sn", "Sn", "Sn", "Sn", "Sn", "Sn", "Zn", "Sn", "Zn", "Sn", "Zn", "Sn", "Zn"], "fractional_positions": [[0.96015, 0.46015, 0.9203], [0.78985, 0.78985, 0.5797], [0.53985, 0.03985, 0.0797], [0.21015, 0.21015, 0.4203], [0.28985, 0.28985, 0.5797], [0.46015, 0.96015, 0.9203], [0.71015, 0.71015, 0.4203], [0.03985, 0.53985, 0.0797], [0.91459, 0.41459, 0.5], [0.58541, 0.08541, 0.5], [0.16459, 0.83541, 0.0], [0.83541, 0.16459, 0.0], [0.33541, 0.33541, 0.0], [0.66459, 0.66459, -0.0], [0.08541, 0.91459, 0.5], [0.41459, 0.58541, 0.5], [0.84756, 0.98518, 0.33471], [0.48715, 0.34953, 0.33471], [0.26285, 0.26482, 0.16529], [0.90244, 0.90047, 0.16529], [0.01482, 0.15244, 0.66529], [0.65047, 0.51285, 0.66529], [0.73518, 0.73715, 0.83471], [0.09953, 0.09756, 0.83471], [0.40244, 0.76482, 0.16529], [0.76285, 0.40047, 0.16529], [0.98715, 0.48518, 0.33471], [0.34756, 0.84953, 0.33471], [0.23518, 0.59756, 0.83471], [0.59953, 0.23715, 0.83471], [0.51482, 0.01285, 0.66529], [0.15047, 0.65244, 0.66529]]}, "structure_after_relaxing": {"cell_angstrom": [[4.2376, -4.2496, 0.0004], [4.2376, 4.2496, 0.0004], [-4.2366, -0.0, 16.9766]], "symbols": ["Co", "Co", "Co", "Co", "Co", "Co", "Co", "Co", "Sn", "Sn", "Zn", "Zn", "Zn", "Zn", "Zn", "Zn", "Sn", "Sn", "Sn", "Sn", "Sn", "Sn", "Sn", "Sn", "Sn", "Zn", "Sn", "Zn", "Sn", "Zn", "Sn", "Zn"], "fractional_positions": [[0.96585, 0.4648, 0.92821], [0.78699, 0.79298, 0.57988], [0.5352, 0.03415, 0.07179], [0.20702, 0.21301, 0.42012], [0.29211, 0.28783, 0.57987], [0.4636, 0.96258, 0.92822], [0.71217, 0.70789, 0.42013], [0.03742, 0.5364, 0.07178], [1.00088, 0.50186, 0.50288], [0.49814, -0.00088, 0.49712], [0.25021, 0.74979, -0.0], [0.75049, 0.24951, -0.0], [0.24961, 0.24854, -1e-05], [0.75146, 0.75039, 1e-05], [-0.00046, 1.00046, 0.5], [0.49945, 0.50055, 0.5], [0.9165, 0.91759, 0.33417], [0.41647, 0.41747, 0.33417], [0.33013, 0.32914, 0.16154], [0.83159, 0.83056, 0.16153], [0.08241, 0.0835, 0.66583], [0.58253, 0.58353, 0.66583], [0.67086, 0.66987, 0.83846], [0.16944, 0.16841, 0.83847], [0.33627, 0.8337, 0.17059], [0.8259, 0.3266, 0.15303], [0.90851, 0.40955, 0.31821], [0.41559, 0.91651, 0.33228], [0.1663, 0.66373, 0.82941], [0.6734, 0.1741, 0.84697], [0.59045, 0.09149, 0.68179], [0.08349, 0.58441, 0.66772]]}, "additives_sites": "One ordered arrangement, the lowest that the learned potential PET-MAD found on relaxing candidates. It also gave the starting volume.", "moments_from_a_parallel_start_bohr_magnetons": [1.07, -0.19, 1.07, -0.19, -0.19, 1.07, -0.19, 1.07, 0.0, 0.0, -0.03, -0.03, -0.03, -0.03, 0.0, 0.0, -0.0, -0.0, -0.02, -0.02, -0.0, -0.0, -0.02, -0.02, -0.02, -0.02, -0.01, -0.0, -0.02, -0.02, -0.01, -0.0], "unused_percentage": "Where the design's additive is \"none\", nothing is added, and the percentage beside it has no effect.", "run_times": ["search of arrangements with the learned potential PET-MAD (32 atoms): 415 s on 16 vCPUs (AMD EPYC).", "r²SCAN relaxation of the cell (32 atoms): 5,211 s on 16 vCPUs (AMD EPYC).", "r²SCAN relaxation of the cell (32 atoms): 5,524 s on 60 vCPUs (AMD EPYC)."]}